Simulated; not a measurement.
{"material": "amorphous SiO₂/largely crystalline HfO₂ with an oxide layer of 50% V and 50% Zr", "family": "dipole layers between amorphous silica and largely crystalline hafnia", "design": {"dopant": "V", "codopant": "Zr", "share": 50}, "added_cations_1e14_per_cm2": {"V": 3.63, "Zr": 3.63}, "method": "Learned potentials made this structure. NEP89 quenched the two films, and PET-MAD relaxed them, and then, with every mass set to 25 u, melted the middle of the stack at 5000 K, held it at 3200 K for 4.5 ps, cooled it to 1400 K in 9 ps and then to 100 K, and relaxed it. r²SCAN at 500 eV (PAW, Γ point, dipole correction) then relaxed it for up to 12 steps, towards 0.12 eV/Å. Atoms tagged 0 stayed where the potentials put them, and those tagged 2 moved as one body. The undoped stacks' and crystalline oxides' values were calculated beforehand in the DFT code, with the same PAW files. A threshold shift is the vacuum step of a blank, which is the same stack with a layer of HfO₂, less this stack's.", "check_against_measurements": "This method missed its check: for six elements, differences between mean shifts were 0.32 V off, where 0.25 was allowed and predicting no change gives 0.44. That supports a large change's direction, and not its size. The other quantities are unchecked. No measured shift was compared for V. No measured shift was compared for Zr.", "limits": "There is no silicon channel, gate metal or fixed charge, and the layer was put at the interface by hand. The potentials have no explicit long-range electrostatics. PET-MAD's energies favour large dipoles more than r²SCAN's do, so it probably exaggerates differences between layers. The slab's free faces can set its gap. The melt's height is fixed by an assumed volume for each oxide, which the added thickness mostly repeats.", "note": "This is one small glass. Its step scatters from glass to glass by 0.6 to 1.2 V, depending on the layer, so only the mean of many is a prediction. A state's shares are as the DFT code divides it among the atoms, and another division would give other shares.", "zero_of_the_shifts": "The blank only adds HfO₂ to HfO₂, which should shift nothing, yet its vacuum step lies 0.26 ± 0.05 V from that of the stack with no layer, for an unknown cause. So the zero of these shifts is unsure by about that much, and those from the blank were mostly more negative than the measured ones. This layer's mean shift is negative from the blank and positive from the stack with no layer, so the calculation doesn't show which way it moves a threshold.", "threshold_shift_of_all_cells_V": {"mean": -0.211, "standard_error": 0.069, "cells": 127, "mean_from_the_stack_with_no_layer": 0.052}, "r2SCAN": {"vacuum_step_hafnia_less_silica_eV": -2.693, "slab_gap_eV": 1.52, "highest_filled_state_shares": {"O": 0.94, "Si": 0.03, "Hf": 0.0, "Zr": 0.02, "V": 0.01}, "lowest_empty_state_shares": {"O": 0.27, "Si": 0.0, "Hf": 0.03, "Zr": 0.0, "V": 0.7}, "threshold_shift_V": 1.049, "largest_force_left_eV_per_angstrom": 0.105, "dopants": {"V": {"effective_coordination_number": 4.08, "oxygen_bond_angstrom": 1.749, "share_of_its_oxygens_on_Si": 0.41, "share_of_its_oxygens_on_Hf": 0.35}, "Zr": {"effective_coordination_number": 5.33, "oxygen_bond_angstrom": 2.082, "share_of_its_oxygens_on_Si": 0.38, "share_of_its_oxygens_on_Hf": 0.52}}, "Si_O_Si_bridges": 40, "oxygens_on_one_Si": 16, "O_O_bonds": 0}, "structure_from_the_learned_potentials": {"cell_angstrom": [10.5, 10.5, 30.0], "elements": "O O O O O O Si Si Si O O O Si O Si Si Si Si O O O O O Si O O O Si O O Si O O O Si O O O Si O O Si O O O O O Si Si O Si O O O O O Si O O Si O Si O Si Si Si O O Si O O O O Hf Hf O Hf Hf O O Hf O O O Hf O O O O O O O Hf O Hf O O O O O Hf Hf O O O Hf Hf Hf O Hf O Hf O O O Hf O Hf O O O O O Hf O O O O O Hf O O Hf O Hf O O O Hf O O Hf Hf O O Zr O O V O Zr V O O V O O O O Zr O O O Zr O V O O O O", "tags": "11001100000011010001100001110101101101101100000100001011100001010101011112222112122221212122212121222122211211112112121221211112221211111111221211111111111111111111111111", "positions_angstrom": [[0.349, 4.702, 13.454], [4.735, 6.835, 13.615], [2.245, 6.961, 6.197], [9.739, 0.756, 5.41], [2.625, 2.239, 11.46], [6.443, 10.305, 10.747], [4.377, 3.445, 6.978], [8.325, 4.834, 6.759], [2.793, 5.748, 7.125], [3.972, 4.904, 6.346], [1.731, 2.239, 9.048], [9.006, 8.667, 5.738], [3.296, 0.745, 11.511], [2.254, 10.059, 11.732], [6.05, 4.673, 8.986], [6.769, 9.519, 12.106], [5.438, 9.182, 6.814], [8.047, 7.608, 6.535], [8.058, 1.578, 7.181], [2.892, 4.487, 10.09], [3.302, 6.645, 11.362], [2.16, 9.079, 7.948], [0.265, 2.458, 6.987], [9.608, 6.411, 8.77], [4.755, 3.789, 8.538], [7.044, 4.044, 10.078], [2.232, 6.401, 13.946], [0.687, 9.85, 11.602], [3.973, 8.956, 6.139], [6.364, 7.973, 11.884], [6.451, 1.424, 7.059], [6.041, 2.907, 12.229], [2.474, 3.342, 17.938], [10.213, 9.863, 7.617], [6.244, 6.852, 13.043], [6.609, 5.434, 12.418], [1.187, 9.284, 5.54], [5.305, 5.863, 9.813], [0.933, 5.693, 14.616], [9.506, 5.06, 7.871], [9.622, 5.886, 10.282], [1.128, 3.919, 17.302], [5.422, 9.258, 8.458], [1.712, 4.614, 7.597], [3.032, 2.526, 6.864], [6.487, 8.022, 6.408], [5.645, 2.652, 6.347], [3.67, 5.9, 9.944], [9.346, 2.083, 6.321], [3.34, 6.514, 8.438], [2.411, 8.58, 6.412], [6.914, 4.845, 7.605], [8.606, 3.852, 12.053], [8.411, 7.38, 8.144], [0.396, 9.414, 10.082], [6.158, 10.024, 13.523], [1.927, 3.228, 10.391], [0.404, 7.352, 8.541], [8.251, 6.157, 5.822], [1.647, 2.975, 7.619], [6.047, 0.08, 6.255], [3.458, 6.076, 12.928], [5.942, 1.275, 8.592], [6.997, 4.038, 11.705], [10.173, 9.781, 5.996], [5.455, 0.026, 9.488], [8.738, 3.546, 5.837], [4.024, 0.402, 10.112], [0.667, 8.96, 8.561], [5.585, 6.66, 17.665], [3.716, 4.503, 12.906], [3.236, 2.635, 15.144], [1.238, 4.95, 16.076], [2.07, 4.399, 23.057], [9.067, 4.393, 23.064], [0.318, 0.258, 22.766], [0.323, 6.982, 24.159], [5.615, 5.234, 19.012], [5.561, 9.338, 20.872], [7.321, 5.508, 22.779], [6.786, 3.336, 16.475], [7.321, 0.259, 22.773], [5.572, 5.839, 24.59], [0.302, 2.979, 22.575], [3.819, 1.73, 24.158], [1.976, 4.162, 21.032], [2.068, 0.59, 24.576], [0.156, 2.692, 16.808], [5.566, 3.027, 24.543], [2.234, 9.49, 21.002], [2.078, 8.282, 24.522], [3.837, 8.232, 22.57], [0.314, 1.731, 24.158], [9.844, 0.125, 17.467], [3.828, 6.985, 24.158], [9.069, 4.165, 20.867], [9.073, 8.28, 24.536], [5.688, 3.624, 20.679], [2.074, 5.843, 24.582], [2.061, 3.029, 24.525], [5.573, 9.644, 23.054], [9.031, 5.562, 18.889], [9.069, 0.584, 24.583], [3.822, 0.259, 22.764], [5.578, 8.281, 24.533], [7.529, 2.788, 20.316], [7.111, 7.942, 20.565], [5.572, 4.394, 23.066], [4.154, 0.896, 12.836], [3.598, 3.13, 20.268], [8.18, 1.75, 16.201], [6.987, 7.086, 16.388], [5.564, 0.584, 24.581], [4.157, 1.308, 19.284], [0.248, 4.38, 18.658], [7.317, 1.731, 24.166], [3.886, 9.164, 18.825], [9.068, 9.644, 23.056], [5.306, 6.812, 20.522], [9.076, 5.837, 24.587], [3.827, 2.98, 22.577], [5.187, 3.603, 17.608], [3.825, 5.506, 22.774], [3.738, 2.106, 16.883], [9.402, 1.67, 20.182], [5.472, 0.91, 16.92], [7.229, 7.324, 14.289], [9.06, 3.028, 24.541], [7.315, 2.977, 22.58], [2.071, 9.648, 23.05], [8.926, 9.315, 20.996], [0.319, 5.505, 22.773], [3.797, 8.052, 20.509], [1.779, 1.768, 20.148], [8.962, 10.39, 19.31], [7.665, 3.895, 18.559], [8.662, 9.805, 14.823], [0.452, 9.368, 19.331], [2.398, 0.143, 19.133], [7.42, 6.084, 19.887], [0.317, 8.23, 22.573], [7.325, 6.984, 24.165], [0.36, 3.132, 20.472], [7.327, 8.229, 22.575], [3.791, 4.907, 19.511], [9.287, 7.942, 13.775], [2.41, 0.632, 17.272], [0.019, 0.967, 14.707], [9.864, 1.289, 16.229], [7.419, 9.036, 18.911], [6.776, 0.232, 15.222], [9.294, 0.414, 13.326], [5.922, 2.364, 14.962], [10.386, 6.865, 15.0], [9.906, 4.943, 11.87], [8.639, 6.735, 17.416], [0.272, 8.89, 12.832], [8.15, 1.505, 13.449], [7.04, 5.098, 15.854], [5.692, 10.194, 18.466], [0.564, 3.853, 10.976], [9.87, 6.996, 20.133], [10.357, 0.745, 11.947], [4.442, 2.74, 13.485], [7.118, 1.042, 19.331], [0.576, 8.116, 20.57], [9.216, 6.396, 12.571], [8.387, 9.533, 12.342], [1.912, 7.127, 20.292], [6.465, 9.166, 16.529]]}, "structure_after_r2SCAN": {"cell_angstrom": [10.5, 10.5, 30.0], "elements": "O O O O O O Si Si Si O O O Si O Si Si Si Si O O O O O Si O O O Si O O Si O O O Si O O O Si O O Si O O O O O Si Si O Si O O O O O Si O O Si O Si O Si Si Si O O Si O O O O Hf Hf O Hf Hf O O Hf O O O Hf O O O O O O O Hf O Hf O O O O O Hf Hf O O O Hf Hf Hf O Hf O Hf O O O Hf O Hf O O O O O Hf O O O O O Hf O O Hf O Hf O O O Hf O O Hf Hf O O Zr O O V O Zr V O O V O O O O Zr O O O Zr O V O O O O", "tags": "11001100000011010001100001110101101101101100000100001011100001010101011112222112122221212122212121222122211211112112121221211112221211111111221211111111111111111111111111", "positions_angstrom": [[0.428, 4.711, 13.418], [4.834, 6.875, 13.535], [2.245, 6.961, 6.197], [9.739, 0.756, 5.41], [2.744, 2.273, 11.449], [6.486, 10.286, 10.695], [4.377, 3.445, 6.978], [8.325, 4.834, 6.759], [2.793, 5.748, 7.125], [3.972, 4.904, 6.346], [1.731, 2.239, 9.048], [9.006, 8.667, 5.738], [3.365, 0.747, 11.49], [2.283, 10.11, 11.721], [6.05, 4.673, 8.986], [6.83, 9.442, 12.001], [5.438, 9.182, 6.814], [8.047, 7.608, 6.535], [8.058, 1.578, 7.181], [2.896, 4.514, 10.089], [3.321, 6.711, 11.324], [2.16, 9.079, 7.948], [0.265, 2.458, 6.987], [9.608, 6.411, 8.77], [4.755, 3.789, 8.538], [7.066, 4.026, 10.05], [2.328, 6.434, 13.907], [0.73, 9.887, 11.564], [3.973, 8.956, 6.139], [6.484, 7.891, 11.75], [6.451, 1.424, 7.059], [6.111, 2.872, 12.198], [2.637, 3.216, 17.776], [10.213, 9.863, 7.617], [6.342, 6.831, 12.961], [6.678, 5.388, 12.399], [1.187, 9.284, 5.54], [5.317, 5.857, 9.824], [1.037, 5.702, 14.561], [9.506, 5.06, 7.871], [9.626, 5.842, 10.273], [1.29, 3.804, 17.133], [5.422, 9.258, 8.458], [1.712, 4.614, 7.597], [3.032, 2.526, 6.864], [6.487, 8.022, 6.408], [5.645, 2.652, 6.347], [3.684, 5.92, 9.931], [9.346, 2.083, 6.321], [3.34, 6.514, 8.438], [2.411, 8.58, 6.412], [6.914, 4.845, 7.605], [8.667, 3.826, 12.044], [8.411, 7.38, 8.144], [0.414, 9.407, 10.077], [6.187, 9.888, 13.42], [1.976, 3.23, 10.376], [0.404, 7.352, 8.541], [8.251, 6.157, 5.822], [1.647, 2.975, 7.619], [6.047, 0.08, 6.255], [3.536, 6.135, 12.869], [5.942, 1.275, 8.592], [7.065, 4.005, 11.669], [10.173, 9.781, 5.996], [5.473, 0.02, 9.467], [8.738, 3.546, 5.837], [4.044, 0.388, 10.086], [0.667, 8.96, 8.561], [5.715, 6.582, 17.569], [3.799, 4.566, 12.804], [3.226, 2.667, 14.989], [1.368, 4.926, 15.993], [2.232, 4.205, 22.82], [9.229, 4.198, 22.826], [0.48, 0.063, 22.529], [0.485, 6.788, 23.922], [5.769, 5.109, 18.865], [5.716, 9.18, 20.632], [7.483, 5.314, 22.542], [6.899, 3.302, 16.3], [7.483, 0.065, 22.536], [5.734, 5.644, 24.353], [0.464, 2.785, 22.338], [3.981, 1.535, 23.922], [2.123, 3.965, 20.803], [2.23, 0.395, 24.339], [0.312, 2.598, 16.59], [5.729, 2.833, 24.306], [2.396, 9.303, 20.765], [2.24, 8.088, 24.285], [3.999, 8.037, 22.333], [0.476, 1.536, 23.921], [10.002, 0.04, 17.252], [3.99, 6.79, 23.921], [9.218, 3.991, 20.644], [9.236, 8.085, 24.299], [5.84, 3.461, 20.459], [2.236, 5.648, 24.345], [2.224, 2.835, 24.288], [5.735, 9.45, 22.817], [9.186, 5.404, 18.698], [9.232, 0.39, 24.346], [3.984, 0.065, 22.527], [5.74, 8.086, 24.296], [7.683, 2.618, 20.083], [7.274, 7.799, 20.332], [5.735, 4.199, 22.829], [4.252, 0.871, 12.794], [3.73, 2.987, 19.981], [8.27, 1.723, 16.046], [7.089, 7.013, 16.272], [5.726, 0.39, 24.344], [4.305, 1.135, 19.078], [0.399, 4.226, 18.483], [7.479, 1.536, 23.928], [4.037, 8.992, 18.586], [9.231, 9.449, 22.819], [5.483, 6.658, 20.38], [9.238, 5.643, 24.35], [3.989, 2.786, 22.34], [5.318, 3.487, 17.474], [3.987, 5.312, 22.537], [3.899, 2.027, 16.636], [9.535, 1.498, 19.983], [5.562, 0.764, 16.735], [7.338, 7.319, 14.19], [9.222, 2.833, 24.304], [7.477, 2.783, 22.343], [2.233, 9.454, 22.813], [9.092, 9.157, 20.76], [0.481, 5.311, 22.536], [3.953, 7.87, 20.257], [1.905, 1.584, 19.876], [9.112, 10.234, 19.071], [7.811, 3.76, 18.346], [8.738, 9.812, 14.735], [0.614, 9.208, 19.086], [2.562, -0.02, 18.854], [7.592, 5.931, 19.718], [0.479, 8.036, 22.336], [7.487, 6.79, 23.928], [0.508, 2.939, 20.243], [7.489, 8.034, 22.338], [3.94, 4.819, 19.353], [9.404, 7.936, 13.746], [2.588, 0.536, 17.026], [0.094, 0.953, 14.501], [9.95, 1.224, 16.029], [7.594, 8.872, 18.674], [6.823, 0.194, 15.057], [9.3, 0.385, 13.191], [5.88, 2.313, 14.895], [10.504, 6.879, 14.977], [9.967, 4.925, 11.836], [8.753, 6.577, 17.245], [0.323, 8.966, 12.822], [8.1, 1.429, 13.374], [7.071, 5.057, 15.649], [5.838, 10.035, 18.253], [0.603, 3.812, 10.977], [10.039, 6.844, 19.91], [10.367, 0.775, 11.84], [4.446, 2.767, 13.35], [7.278, 0.887, 19.092], [0.756, 7.96, 20.316], [9.323, 6.401, 12.555], [8.445, 9.501, 12.243], [2.075, 6.961, 20.009], [6.578, 9.081, 16.375]]}, "run_times": ["melt and quench of 2 cells with the learned potential PET-MAD, 64 runs (170 atoms): 2,926 to 6,431 s each on 4 vCPUs (AMD EPYC, Intel Xeon).", "r²SCAN relaxation, 128 runs (170 atoms): 110 to 1,240 s each on 16 vCPUs (AMD EPYC, Intel Xeon).", "HSE06 single point, 3 runs (170 atoms): 637 to 2,384 s each on 16 vCPUs (AMD EPYC, Intel Xeon)."]}